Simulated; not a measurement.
{"formula": "BaAg3Ga", "space_group": "Fmm2", "property": "electric field gradients and quadrupole couplings", "method": {"name": "r²SCAN", "program": "dft", "known_error": "In our tests on 74 crystals, 83 quadrupole couplings of various elements lay typically 10% from the measured ones, and within 25% four times in five, though small ones can be far off."}, "notes": ["The gradients are for atoms at rest. Vzz is the tensor's principal value of largest size. A coupling is the size of eQVzz/h, for the isotope's tabulated quadrupole moment Q (Stone, IAEA, INDC(NDS)-0833, 2021). A site's number counts its element's sites in the structure's order."], "caution": "Some of these results are doubtful; see the notes after them.", "structure": {"cell": {"a": 6.878, "b": 6.951, "c": 10.081}, "sites": [["Ba", "4a", 0, 0, 0], ["Ag", "4a", 0, 0, 0.3844], ["Ag", "8b", 0.25, 0.25, 0.2421], ["Ga", "4a", 0, 0, 0.6447]], "relaxed_in": "r²SCAN", "starting_structure": "a calculated one from the Alexandria database"}, "values": {"sites": {"Ba": {"Vzz_1e21_V_per_m2": -2.64, "asymmetry": 0.14, "isotope": "137Ba", "quadrupole_coupling_size_MHz": 15.0, "highest_NQR_line_MHz": 7.54}, "Ag1": {"Vzz_1e21_V_per_m2": -4.58, "asymmetry": 0.08}, "Ag2": {"Vzz_1e21_V_per_m2": 10.4, "asymmetry": 0.7}, "Ga": {"Vzz_1e21_V_per_m2": 1.11, "asymmetry": 0.14, "Vzz_axis": "along c (towards a neighbouring Ag)", "isotope": "69Ga", "quadrupole_coupling_size_MHz": 4.58, "highest_NQR_line_MHz": 2.3}}}, "ground_state": {"method": "r²SCAN", "program": "dft", "energy_above_hull_meV_per_atom": 30, "magnetic_order": "none"}, "notes_on_the_results": {"notes": ["By Löwdin's projections, Ga's p orbital along the axis of Vzz holds 0.87 electrons, and the two across it 0.90 each on average. These counts move charge from anions to cations, so they compare only between sites with like neighbours, and to about 0.03 electron. In our tests an imbalance of under 0.2 electron followed the gradient poorly.", "At Ba, Ag1 and Ag2, a coarser mesh of k-points may change the gradient by up to a quarter, or by 0.04 × 10²¹ V/m² where it is small."]}, "run_times": {"this_property": ["r²SCAN single point with electric field gradients (5 atoms, 3,072 k-points): 25 s on 16 vCPUs (AMD EPYC).", "r²SCAN single point with electric field gradients (5 atoms, 1,568 k-points): 50 s on 4 vCPUs (AMD EPYC).", "r²SCAN single point (5 atoms, 768 k-points): 34 s on 4 vCPUs (AMD EPYC).", "Together these used 12 vCPU-minutes."]}}